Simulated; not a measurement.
{"formula": "KLiI2", "space_group": "Cmcm", "property": "electric field gradients and quadrupole couplings", "method": {"name": "r²SCAN+rVV10", "program": "dft", "known_error": "In our tests on 74 crystals, 83 quadrupole couplings of various elements lay typically 10% from the measured ones, and within 25% four times in five, though small ones can be far off."}, "notes": ["The gradients are for atoms at rest. Vzz is the tensor's principal value of largest size. A coupling is the size of eQVzz/h, for the isotope's tabulated quadrupole moment Q (Stone, IAEA, INDC(NDS)-0833, 2021). A site's number counts its element's sites in the structure's order.", "Spin–orbit coupling is left out, which can move the gradients at and beside I. In our tests it moved some heavy elements' by next to nothing, and Bi's in Bi₂Se₃ by over half.", "The remaining notes are on the crystal's structure and ground state.", "The gap of a halide in r²SCAN+rVV10 is typically 25 to 35% too narrow, by our tests.", "With spin–orbit coupling a gap in r²SCAN+rVV10 is usually too narrow, so it needn't be nearer the real one than the gap without."], "caution": "Some of these results are doubtful; see the notes after them.", "values": {"sites": {"K": {"Vzz_1e21_V_per_m2": 0.61, "asymmetry": 0.71, "isotope": "39K", "quadrupole_coupling_size_MHz": 0.896, "highest_NQR_line_MHz": 0.485}, "Li": {"Vzz_1e21_V_per_m2": -0.036, "asymmetry": 0.96, "isotope": "7Li", "quadrupole_coupling_size_MHz": 0.035, "highest_NQR_line_MHz": 0.02}, "I1": {"Vzz_1e21_V_per_m2": 8.93, "asymmetry": 0.15, "Vzz_axis": "towards a neighbouring Li", "isotope": "127I", "quadrupole_coupling_size_MHz": 149, "highest_NQR_line_MHz": 44.4}, "I2": {"Vzz_1e21_V_per_m2": -9.35, "asymmetry": 0.97, "isotope": "127I", "quadrupole_coupling_size_MHz": 156, "highest_NQR_line_MHz": 41.4}}}, "structure": {"cell": {"a": 4.601, "b": 15.498, "c": 8.183}, "sites": [["K", "4c", 0, 0.3839, 0.25], ["Li", "4c", 0, 0.1184, 0.25], ["I", "4a", 0, 0, 0], ["I", "4c", 0, 0.7135, 0.25]], "relaxed_in": "r²SCAN+rVV10", "starting_structure": "a calculated one, made by putting other elements into a structure from the Materials Project or the Crystallography Open Database and relaxing it with the learned potential PET-OMat"}, "ground_state": {"method": "r²SCAN+rVV10", "program": "dft", "energy_above_hull_meV_per_atom": 13, "magnetic_order": "none"}, "notes_on_the_results": {"notes": ["By Löwdin's projections, I1's p orbital along the axis of Vzz holds 1.88 electrons, and the two across it 1.93 each on average; I2's p orbital along the axis of Vzz holds 1.95 electrons, and the two across it 1.89 each on average. These counts move charge from anions to cations, so they compare only between sites with like neighbours, and to about 0.03 electron. In our tests an imbalance of under 0.2 electron followed the gradient poorly.", "Where the asymmetry is near 1, Vzz's sign and axis say little."]}, "run_times": {"this_property": ["r²SCAN+rVV10 single point with electric field gradients (8 atoms, 144 k-points): 30 s on 4 vCPUs (Intel Xeon).", "r²SCAN+rVV10 single point (8 atoms, 144 k-points): 40 s on 4 vCPUs (Intel Xeon).", "Together these used 4.7 vCPU-minutes."]}}